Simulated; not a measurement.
{"formula": "C11H8ClN3O", "space_group": "P-1", "property": "effective masses", "method": {"name": "r²SCAN+rVV10 without spin–orbit coupling or phonons, as the bare bands' conductivity masses, averaged over each edge's carriers at 300 K", "program": "The DFT code and BoltzTraP2 26.3.1"}, "notes": ["A carrier's mass is the harmonic mean over directions.", "The distance to the next band is the least at one k-point, among the states within 0.1 eV of the edge.", "Coordinates of k are in the reciprocal axes of the conventional cell.", "The remaining notes are on the crystal's structure and ground state.", "In a crystal of molecules, the gap in r²SCAN+rVV10 was typically 35 to 45% narrower than by G₀W₀ in our tests."], "values": {"electron_mass_mₑ": 5.0, "electron_masses_by_direction_mₑ": {"at 3° from a": 1.9, "at 7° from b": 20, "at 6° from the normal to the ab plane": 36}, "electron_density_of_states_mass_mₑ": 7.3, "effective_density_of_conduction_states_at_300_K_per_cm3": 4.9e+20, "conduction_bottom_at": "near k = (0.02, 0.33, 0.42)", "distance_to_the_next_conduction_band_eV": 0.03, "hole_mass_mₑ": 5.8, "hole_masses_by_direction_mₑ": {"at 9° from [111]": 3.0, "at 17° from [1−10]": 7.9, "at 8° from [10−1]": 16}, "hole_density_of_states_mass_mₑ": 5.3, "effective_density_of_valence_states_at_300_K_per_cm3": 3.1e+20, "valence_top_at": "Γ", "distance_to_the_next_valence_band_eV": 0.06}, "structure": {"cell": {"a": 7.142, "b": 7.105, "c": 9.595, "alpha": 95.46, "beta": 91.24, "gamma": 89.11}, "sites": [["C", "2i", 0.0161, 0.2667, 0.3922], ["C", "2i", 0.1221, 0.2836, 0.7738], ["C", "2i", 0.1559, 0.3038, 0.6323], ["C", "2i", 0.1639, 0.796, 0.6788], ["C", "2i", 0.1849, 0.7894, 0.8227], ["C", "2i", 0.2601, 0.3173, 0.8765], ["C", "2i", 0.3335, 0.3636, 0.598], ["C", "2i", 0.4368, 0.3718, 0.8394], ["C", "2i", 0.4575, 0.9104, 0.6697], ["C", "2i", 0.4719, 0.396, 0.7007], ["C", "2i", 0.4785, 0.9027, 0.8139], ["H", "2i", 0.0719, 0.7395, 0.8825], ["H", "2i", 0.1097, 0.7829, 0.4306], ["H", "2i", 0.2293, 0.2985, 0.9844], ["H", "2i", 0.3607, 0.3805, 0.4899], ["H", "2i", 0.3929, 0.052, 0.1315], ["H", "2i", 0.3906, 0.5598, 0.3276], ["H", "2i", 0.4303, 0.0389, 0.3908], ["H", "2i", 0.4536, 0.6086, 0.0812], ["O", "2i", 0.1477, 0.3172, 0.3255], ["N", "2i", 0.0136, 0.2613, 0.5337], ["N", "2i", 0.3001, 0.8577, 0.6019], ["N", "2i", 0.3423, 0.8433, 0.8909], ["Cl", "2i", 0.0968, 0.7885, 0.178]], "relaxed_in": "r²SCAN+rVV10", "starting_structure": "a measured one from the Crystallography Open Database"}, "ground_state": {"method": "r²SCAN+rVV10", "program": "dft", "energy_above_hull_meV_per_atom": 288, "magnetic_order": "none"}, "notes_on_the_results": {"notes": ["The remaining notes are on the crystal's structure and ground state.", "Its volume ends 5% smaller than in the measured structure from which it began. The calculation leaves out thermal and zero-point expansion."], "on_the_method": {"known_error": "We have no test on crystals of molecules or on bands as narrow as its electrons' and holes', whose masses depend strongly on the functional, and whose real carriers often hop as small polarons."}}, "run_times": {"this_property": ["r²SCAN+rVV10 single point with band energies, 6 runs (48 atoms, 24 k-points): from 6 s (bands at 20 k-points) to 31 s (bands at 320 k-points) on 16 vCPUs, summing to 1.8 min.", "BoltzTraP2, band interpolation and Boltzmann transport (48 atoms, 6 bands, 340 irreducible k-points): 3 s on 4 vCPUs (AMD EPYC).", "Together these used 29 vCPU-minutes."]}}